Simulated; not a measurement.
{"formula": "InTi2Cl8", "space_group": "C2/m", "property": "magnetic ground state among collinear orders", "method": {"name": "r²SCAN+U+rVV10 (U = 1.4 eV on Ti)", "program": "dft", "known_error": "On oxides and halides with a U in our tests, it told rightly whether a magnet has a net moment or is an antiferromagnet in 158 of 184, missed measured ordered moments by 0.3 μB on average, and gave an order to 10 of 11 that really have none. Its competing phases and elements may have used any of our builds. Put on one zero, their energies agreed within 0.13 meV per atom in nine of ten, but about one magnetic run in fifty ended in another state."}, "notes": ["The moments are spins alone, and a site's is that within a sphere whose radius is about 0.4 of its atom's shortest bond.", "In our tests on five chlorides and bromides, the gap in r²SCAN with a U was up to 1.5 eV too narrow.", "A U can give moments to a compound with one d electron that really has none, as it does the metal SrVO₃, and VO₂, whose ions really pair."], "caution": "Some of these results are doubtful; see the notes after them.", "values": {"magnetic_order": "antiferromagnetic", "kind_of_order_is_decided_in_this_method": false, "net_moment_μB_per_formula_unit": 0.0, "site_moments_μB": {"Ti": [0.46, -0.46]}, "list_of_orders": [{"order": "the ground state's order (spins opposed in half of the Ti–Ti pairs at 4.80 Å, all at 5.41 Å and half at 5.85 Å)", "energy_meV_per_magnetic_atom": -0.8}, {"order": "spins opposed in all of the Ti–Ti pairs at 4.80 Å, all at 5.41 Å and none at 5.85 Å", "energy_meV_per_magnetic_atom": -0.5}, {"order": "spins opposed in none of the Ti–Ti pairs at 4.80 Å, all at 5.41 Å and all at 5.85 Å", "energy_meV_per_magnetic_atom": -0.5}, {"order": "parallel spins", "energy_meV_per_magnetic_atom": 0}]}, "structure": {"cell": {"a": 12.676, "b": 6.874, "c": 7.859, "beta": 105.18}, "sites": [["In", "2a", 0, 0, 0], ["Ti", "4i", 0.2116, 0, 0.6884], ["Cl", "4i", 0.1639, 0, 0.3928], ["Cl", "4i", 0.3903, 0, 0.8089], ["Cl", "8j", 0.1317, 0.2451, 0.7933]], "relaxed_in": "r²SCAN+U+rVV10 (U = 1.4 eV on Ti)", "starting_structure": "a calculated one from the Alexandria database"}, "ground_state": {"method": "r²SCAN+U+rVV10", "program": "dft", "energy_above_hull_meV_per_atom": 181}, "notes_on_the_results": {"notes": ["By their coarse meshes of k-points, the list's energies can be several meV off.", "The magnetic order is undecided, since the lowest states are too close to rank with confidence. One of them has a net moment of 1.0 μB per formula unit, and the values are for another. Spins are opposed in half of the Ti–Ti pairs at 4.80 Å and in all at 5.41 Å.", "This is the lowest state found from 16 collinear starts. The list's distances and energies, per Ti, are from rougher runs with fewer k-points, on the structure relaxed from parallel spins. With the full k-points, and relaxed only where that promised a gain, this state lies 0.8 meV per Ti below parallel spins. Relaxing this order promised next to no gain, so its structure is the one to which the parallel start relaxed. The gap depends on the order: in r²SCAN+U+rVV10 and on the same k-points, another state, with a net moment of 1.0 μB per formula unit, has no gap. The list leaves out further states, from +0.4 up.", "The electrons with a U may settle in several states, and this is the lowest that a search found in this cell."]}}